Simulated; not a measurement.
{"formula": "BaSb2S4", "space_group": "P2_1/c", "property": "large polarons", "method": {"name": "r²SCAN+rVV10, by Fröhlich's model and Feynman's solution of it, from the band masses, the Born charges and the vibrations at Γ, with the response to a field in r²SCAN", "program": "dft", "known_error": "In our tests on six simple semiconductors and halides, the electrons' coupling lay within 20% of the value that follows from measurements in five (listed by Devreese, arXiv:cond-mat/0004497) and was half of it in CuCl (whose measured phonon we took from memory), and holes, edges of d or f bands and compounds of Pb, Bi or Po weren't tested."}, "notes": ["Spin–orbit coupling is left out. Where an edge is made of the levels of Sb, other than s levels, it can change that carrier's mass severalfold, and the other values change with the mass.", "Masses are in electron masses, at the polar phonons' energy from each band edge, and α is the Fröhlich coupling. The model leaves out short-range forces, which can trap a carrier whatever its α.", "Here k is in the reciprocal vectors of the cell that is given.", "The remaining notes are on the crystal's structure and ground state.", "The gap in r²SCAN+rVV10 is typically 20 to 30% too narrow, by our tests."], "values": {"electron_frohlich_coupling": 2.15, "electron_polaron_binding_meV": 54, "electron_polaron_mass_m_e": 1.4, "hole_frohlich_coupling": null, "hole_polaron_binding_meV": null, "hole_polaron_mass_m_e": null, "mean_longitudinal_polar_phonon_meV": 24}, "structure": {"cell": {"a": 8.977, "b": 8.211, "c": 20.525, "beta": 100.95}, "sites": [["Ba", "4e", 0.0183, 0.0529, 0.2981], ["Ba", "4e", 0.4778, 0.5428, 0.1912], ["Sb", "4e", 0.0757, 0.7031, 0.9693], ["Sb", "4e", 0.1991, 0.5237, 0.6241], ["Sb", "4e", 0.3464, 0.0023, 0.886], ["Sb", "4e", 0.3546, 0.1553, 0.504], ["S", "4e", 0.0037, 0.1633, 0.1517], ["S", "4e", 0.1302, 0.0052, 0.5739], ["S", "4e", 0.156, 0.1525, 0.9634], ["S", "4e", 0.2438, 0.6756, 0.7291], ["S", "4e", 0.2686, 0.1548, 0.7839], ["S", "4e", 0.278, 0.5559, 0.9152], ["S", "4e", 0.4227, 0.1543, 0.1536], ["S", "4e", 0.4626, 0.7066, 0.5604]], "relaxed_in": "r²SCAN+rVV10", "starting_structure": "a measured one from the Crystallography Open Database"}, "ground_state": {"method": "r²SCAN+rVV10", "program": "dft", "energy_above_hull_meV_per_atom": 0, "magnetic_order": "none"}, "notes_on_the_results": {"notes": ["ε∞ is 7.69 and ε₀ is 29.6, and 1/ε∞ − 1/ε₀, as a mean over directions, is 0.0930. The longitudinal polar modes that screen most lie between 8 and 43 meV. One mean stands for them only roughly.", "Electrons, at a point near k = (0, 0.37, 0): the conductivity mass is 0.90, and α uses ⟨√m⟩² = 0.88. Summed over the polar modes, α is 2.15, and with a mean phonon of 24 meV the length √(ħ/2mω) is 13.3 Å. The polaron is bound by 54.2 meV, and its mass is 1.4.", "Holes, at the zone-boundary point k = (0.5, 0, 0): by our interpolation, one of their bands is flat, or curves the other way, in some direction, so no mass is given, and the model isn't applied.", "Each band within 0.12 eV of an edge is calculated out to 0.4 Å⁻¹ from it, and interpolated smoothly between the calculated directions. The conductivity mass is from the carriers' mean squared speed in those bands, by Boltzmann's weights. Their kT is set to two fifths of the phonons' energy, so that a parabolic band's current would be carried at that energy.", "For the coupling and the range of masses, a band is taken as a parabola in each direction, which understates α and the polaron's mass where it flattens further out. Where it doesn't reach the phonons' energy, the parabola is fitted where it comes nearest to that, and is rough. In the coupling, a split-off band counts by its Boltzmann factor at 300 K, or is left out if it's over 0.04 eV away and flat in some direction. A polaron's mass is the conductivity mass times the factor that Feynman's whole solution gives for the ellipsoid that best fits its band."]}, "run_times": {"this_property": ["r²SCAN+rVV10 finite-difference Γ-point phonons with their ground state (56 atoms, 12 k-points): 37 min on 16 vCPUs (Intel Xeon).", "r²SCAN DFPT permittivity and Born charges with their ground state (56 atoms, 12 k-points, further k-points of its own for the field's response): 4.1 min on 16 vCPUs (Intel Xeon).", "r²SCAN+rVV10 single point with band energies, 2 runs (56 atoms, 9 k-points): 3.5 min (bands at 105 k-points) and 4.9 min (bands at 196 k-points) on 16 vCPUs (Intel Xeon).", "r²SCAN+rVV10 single point with band energies (56 atoms, 9 k-points, bands at 169 k-points): 6.0 min on 16 vCPUs (Intel Xeon).", "Together these used 15 vCPU-hours."]}}